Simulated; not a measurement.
{"formula": "Hf2ZnIn", "space_group": "I4/mmm", "property": "plasma frequency and Fermi velocity", "method": {"name": "r²SCAN", "program": "The DFT code and BoltzTraP2 26.3.1", "known_error": "In our tests on 28 metals, its plasma frequencies missed the measured ones by 13% in the median and were mostly too high, most of all in the magnets Fe and FeSn, at 1.7 and 2.6 times the measured."}, "notes": ["BoltzTraP2 interpolated the bands from 1590 irreducible k-points. The sums over the Fermi surface are at 300 K, without spin–orbit coupling. The plasma frequency is Drude's, unscreened. All electrons are taken to have one mean free path λ, which isn't calculated. Correlations that make electrons heavier are left out."], "values": {"plasma_frequency_eV": 4.57, "rms_fermi_velocity_1e5_m_per_s": 4.71, "resistivity_times_mean_free_path_1e-16_ohm_m2": 11.9, "lowest_plasma_frequency_eV": 3.55, "highest_plasma_frequency_eV": 5.0, "resistivity_times_mean_free_path_along_best_axis_1e-16_ohm_m2": 9.87, "resistivity_times_mean_free_path_along_worst_axis_1e-16_ohm_m2": 20.1}, "structure": {"cell": {"a": 4.321, "c": 8.393}, "sites": [["Hf", "4d", 0, 0.5, 0.25], ["Zn", "2a", 0, 0, 0], ["In", "2b", 0, 0, 0.5]], "relaxed_in": "r²SCAN", "starting_structure": "a calculated one from the Alexandria database"}, "ground_state": {"method": "r²SCAN", "program": "dft", "energy_above_hull_meV_per_atom": 62, "magnetic_order": "none"}, "notes_on_the_results": {"notes": ["The plasma frequency is 5.00 eV in the ab plane and 3.55 along c, with a root mean square of 4.57. On their own k-mesh, these sums have 0.71 states per eV and atom at the Fermi level.", "The resistivity times λ is 9.87 × 10⁻¹⁶ Ω m² in the ab plane and 20.1 along c, with a harmonic mean of 11.9."]}, "run_times": {"this_property": ["r²SCAN single point with band energies, 6 runs (4 atoms, 600 k-points): from 13 s (bands at 100 k-points) to 30 s (bands at 320 k-points) on 4 vCPUs (Intel Xeon), summing to 2.1 min.", "r²SCAN single point with band energies (4 atoms, 600 k-points, bands at 1,590 k-points): 11 s on 16 vCPUs (Intel Xeon).", "BoltzTraP2, band interpolation and Boltzmann transport, 4 runs (4 atoms, 4 bands): from 5 s (100 irreducible k-points) to 23 s (1,590 irreducible k-points) on 4 vCPUs (AMD EPYC), summing to 42 s.", "Together these used 14 vCPU-minutes."]}}